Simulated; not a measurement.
{"formula": "MnNiSb", "space_group": "F-43m", "property": "relaxed structure and ground state", "method": {"name": "LDA", "program": "dft", "in_general": "The crystal is relaxed with density functional theory in a plane-wave PAW code, using LDA, the local density approximation, with spin. DFT starts from a learned potential's guess (PET-MAD or PET-OMat) where that lies near the starting structure, and from the starting structure too where the guess goes far. A few collinear magnetic orders are tried wherever a moment survives, and the relaxation keeps the starting symmetry unless such an order lowers it. All this is at 0 K, for perfectly ordered crystals, without zero-point energy, spin–orbit coupling, a Hubbard U or long-range dispersion forces.", "caveats": ["Its PAW files were made for PBE, and in tests two programs' LDA formation energies typically differed by 0.01 eV per atom, and by 0.02 in oxides."]}, "values": {"volume_Å3_per_atom": 15.86, "density_g_per_cm3": 8.22, "formation_energy_eV_per_atom": -0.044, "band_gap_eV": 0.0, "magnetic_order": "ferromagnetic", "net_spin_moment_μB_per_formula_unit": 3.99, "largest_atomic_spin_moment_μB": 3.42}, "structure": {"cell": {"a": 5.752}, "sites": [["Mn", "4a", 0, 0, 0], ["Ni", "4c", 0.25, 0.25, 0.25], ["Sb", "4b", 0.5, 0.5, 0.5]], "relaxed_in": "LDA", "starting_structure": "a measured one from the Crystallography Open Database", "before_relaxation": {"space_group": "F-43m", "cell": {"a": 5.927}, "sites": [["Mn", "4a", 0, 0, 0], ["Ni", "4c", 0.25, 0.25, 0.25], ["Sb", "4b", 0.5, 0.5, 0.5]]}}, "measured": ["Measured at an unlisted temperature: a = 5.927 Å (Otto et al., Journal of Physics: Condensed Matter 1, 2341, 1989; COD 1538915). The relaxed volume is 8.6% smaller."], "notes_on_the_results": {"notes": ["Relaxed MnNiSb: space group F-43m, 3 atoms in the primitive cell, 15.86 Å³ per atom, 8.22 g/cm³", "Neighbours: Mn has 4 Ni at 2.49 Å and 6 Sb at 2.88 Å. Ni has 4 Mn at 2.49 Å and 4 Sb at 2.49 Å. Sb has 4 Ni at 2.49 Å and 6 Mn at 2.88 Å.", "Formation energy: −0.044 eV per atom, from α-Mn (space group I-43m), ferromagnetic fcc Ni (space group Fm-3m) and rhombohedral Sb (space group R-3m).", "Magnetism: ferromagnetic, with a net moment of 3.99 μB per formula unit (μ₀M = 0.978 T). The moments within atomic spheres, whose radii are about 0.4 of each atom's shortest bond and so grow with it, are Mn 3.42, Ni 0.36 μB.", "This is the lowest state found from six collinear starts. On the structure relaxed from parallel spins, rougher runs with fewer k-points give the states these energies in meV per Mn, by the share of Mn–Mn pairs that are opposed: parallel, 0; 1/4 at 4.07 Å and half at 5.75 Å, +84; 2/3 at 4.07 Å and none at 5.75 Å, +179; 2/3 at 4.07 Å and 1/3 at 5.75 Å, +209. With each relaxed and with the full k-points, the best other state of short period lies 183 meV per Mn higher. An order that turns over less often, as with two layers up and two down, or unevenly, as with one spin in four, lies closer to parallel spins, at +84 meV per Mn in the rougher runs, but isn't counted as the best other state. The list leaves out further states, from +221 up.", "Band gap (LDA): none, so it is a metal. The density of states at the Fermi level, averaged over about 0.1 eV, is 0.26 per eV per atom. Its spin polarisation is 81%, in favour of the majority spin. It is on the verge of being a half-metal, and isn't counted as one: the minority spin has a gap of 0.60 eV, with the Fermi level within 0.05 eV of its upper edge."]}, "run_times": {"this_calculation": ["LDA single point, 10 runs (spin-polarised): from 3 s (3 atoms, 6×6×6 k-mesh) to 27 s (6 atoms, 864 k-points) on 4 vCPUs (AMD EPYC), summing to 95 s.", "LDA relaxation, 3 runs (spin-polarised): from 11 s (3 atoms, 9×9×9 k-mesh, 4 steps) to 43 s (6 atoms, 392 k-points, 4 steps) on 4 vCPUs (AMD EPYC), summing to 82 s.", "LDA single point with band energies, 3 runs (3 atoms, 16×16×16 k-mesh, spin-polarised): from 14 s (bands at 10 k-points) to 18 s (bands at 145 k-points) on 4 vCPUs (AMD EPYC), summing to 47 s.", "Together these used 15 vCPU-minutes."]}}